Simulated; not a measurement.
{"formula": "Li4P2S6", "space_group": "P-3m1", "property": "point defect", "of": {"defect": "Br on S's site", "site": ["S", "6i", 0.2253, 0.7747, 0.2392]}, "method": {"name": "r²SCAN supercell at one k-point, searched from several starting structures in PBEsol, corrected for its size, and set against HSE06's band edges", "program": "VASP 6.6.1, with our DFT code for the band edges and the permittivity, and pydefect 0.10.1 for the correction"}, "notes": ["Charges from +1 to −1 were calculated, in a supercell of 72 atoms whose images lie 10.5 Å apart. There, at one mean-value k-point, away from Γ, VASP relaxed twelve defect structures with PBEsol, and then, with r²SCAN, the best at each charge that the defect held. A relaxation stops, often at its first step in the second functional, once it is predicted to gain under 4 meV more in the first or 8 meV in the second, and that gain is counted. One that runs out of steps may have up to 50 meV left. The size correction (after Kumagai and Oba) uses a static permittivity of 9.2 to 11.3 by axis. Of three sites it is on the one that is lowest at a charge of +1, by 0.02 and 0.02 eV in PBEsol. Its other charges were started only there, and on another site its levels may differ.", "The remaining notes are on the crystal's structure and ground state.", "The gap in r²SCAN is typically 20 to 30% too narrow, by our tests."], "caution": "Some of these results are doubtful; see the notes after them.", "structure": {"cell": {"a": 10.541, "c": 6.608}, "sites": [["Li", "6g", 0.3331, 0, 0], ["Li", "6h", 0.3335, 0, 0.5], ["P", "2c", 0, 0, 0.3302], ["P", "2d", "1/3", "2/3", 0.1654], ["P", "2d", "1/3", "2/3", 0.8239], ["S", "6i", 0.1082, 0.8918, 0.7412], ["S", "6i", 0.2253, 0.7747, 0.2392], ["S", "6i", 0.4416, 0.5584, 0.7534]], "relaxed_in": "r²SCAN", "starting_structure": "a calculated one from the Materials Cloud three-dimensional crystals database, as copied in the data set Massive Atomic Diversity"}, "values": {"host_band_gap_eV": 3.72, "stable_charges": [1, 0, -1], "transition_levels": [{"charges": "+1/0", "above_valence_band_eV": 1.93, "below_conduction_band_eV": 1.79}, {"charges": "0/-1", "above_valence_band_eV": 2.34, "below_conduction_band_eV": 1.39}], "formation_energy_with_fermi_level_at_valence_band_top_eV": {"+1": -0.24, "0": 1.69, "-1": 4.02}, "formation_energy_with_fermi_level_in_mid_gap_eV": 1.62, "growth_for_these_energies": {"favours_the_defect": "most", "chemical_potentials_from_elements_at_0_K_eV": {"Br": -1.08, "S": -0.45}, "in_equilibrium_with": ["Br₂ gas at 1000 K and 1 bar", "elemental P", "solid LiBr from the Materials Project"]}, "unpaired_electrons": {"+1": 0, "0": 1, "-1": 0}, "capture_of_a_carrier": {"charge_before": 0, "captures": "hole", "zero_phonon_line_eV": 1.93, "relaxation_energy_eV": 0.92, "mean_phonon_energy_meV": 30, "huang_rhys_factor": 30.6, "classical_barrier_to_nonradiative_capture_eV": 0.28, "emission_peak_if_radiative_eV": 1.01, "emission_width_at_300_K_eV": 0.54}}, "ground_state": {"method": "r²SCAN", "program": "our DFT code", "energy_above_hull_meV_per_atom": 0, "magnetic_order": "none"}, "notes_on_the_results": {"notes": ["Aligned by the mean electrostatic potential, HSE06's valence-band top lies 0.45 eV below r²SCAN's, and its conduction-band bottom 0.19 eV above r²SCAN's, whose gap is 3.08 eV with the supercell's settings. Unless it is said below, a deep level stays put while those edges move, so its depth changes by that edge's shift.", "At a charge of +1, it has 1 P at 2.33 Å and 2 Li at 2.76 to 2.80 Å, where S had 1 P at 2.03 Å and 2 Li at 2.59 Å. At a charge of 0, with one unpaired electron and 66% of the atoms' spin on one P and one Br, it has 4 Li at 2.60 Å and 1 P at 2.72 Å, where S had 1 P at 2.03 Å and 4 Li at 2.59 to 2.68 Å, and lies 0.4 Å off the site. At a charge of −1, it has 4 Li at 2.46 to 2.55 Å and 1 P at 2.92 Å, where S had 1 P at 2.03 Å and 3 Li at 2.59 to 2.68 Å, and lies 0.7 Å off the site.", "At a charge of 0 the defect can capture a hole from the valence-band top, which frees 1.93 eV. The atoms then move, by 4.2 amu^½ Å in mass-weighted distance, and give 0.92 eV to phonons, so the emission peaks at 1.01 eV. Of that relaxation, 0.17 eV is the correction for the cell's size, mostly for the ions' polarisation beyond it. The motion and its forces are only those within the cell. By the forces that set off that motion, the phonons' mean energy is 30 meV, and so the Huang–Rhys factor is 31. That makes the band 0.39 eV wide at half its height in the cold, and 0.54 eV at 300 K. The two states' parabolas cross 0.28 eV up, which is the classical barrier to capture without light. Any error in HSE06's gap passes into these energies. Stiff modes rule the phonons' mean energy, so the Huang–Rhys factor is a lower bound. In our tests in GaN, this method's emission peaks were 0.15 to 0.9 eV too low.", "Br₂ is taken as no richer than at 1000 K and 1 bar, and all else is at 0 K. With the Fermi level less than 0.24 eV above the valence-band top its energy is below zero, so it would form until it had pushed the Fermi level back. The supercell's shape and volume were held, and the strain around this Br reaches its images, so the formation energies may be too high or too low.", "Only the nearest neighbours are listed, so longer bonds may be left out. HSE06 often makes so wide a gap too narrow, by a few tenths of an eV or, in the widest, by over 2 eV, so levels may lie further from one edge or both than is given, and one just inside the true gap may be missed. The edges' error also passes into the formation energies of charged states, and of those with a shallow or localised carrier.", "The remaining notes are on the crystal's structure and ground state.", "Learned potentials relaxed some other structures of this formula and put them higher, and DFT didn't calculate them, so one may still be lower."], "on_the_method": {"known_error": "Twenty donors' levels were 0.15 eV from measured ones on average, but the seven deeper than 0.1 eV were 0.4 off and the worst 1.4; formation energies were 0.5 eV off for Schottky and Frenkel pairs, nearly all in halides, and a like calculation of neutral oxygen vacancies was 0.8 eV off."}}, "run_times": {"this_property": ["Our DFT code, r²SCAN single point (36 atoms, 18 k-points): 13 s on 4 vCPUs (Intel Xeon).", "Our DFT code, HSE06 single point with band energies (36 atoms, 9 k-points, bands at 2 k-points): 2.0 min on 16 vCPUs (Intel Xeon).", "Our DFT code, r²SCAN single point with band energies (36 atoms, 36 k-points, bands at 4 k-points): 13 s on 16 vCPUs (AMD EPYC).", "Our DFT code, r²SCAN DFPT Γ-point phonons, permittivity and Born charges with their ground state (36 atoms, 18 k-points, further k-points of its own for the field's response): 63 s on 16 vCPUs (Intel Xeon).", "pydefect, finite-size charge corrections, 13 runs: 2 to 3 s each on 4 vCPUs (AMD EPYC), summing to 31 s.", "Its runs, timed or not, include those on the perfect crystal, and any on an element, but not those behind its hull of competing phases."]}}